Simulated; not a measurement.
{"material": "amorphous Sr₀.₉Si₀.₁O₁.₁ on GaN", "family": "amorphous insulators on GaN and silicon carbide", "design": {"channel": "GaN", "host": "Sr", "guest": "Si", "share": 0.1, "nitrogen": 0}, "what": "band alignment of amorphous Sr₀.₉Si₀.₁O₁.₁ on GaN(0001)", "method": "The line-up is the mean of 10 stacks in r²SCAN, and the insulator's edges are the median of 6 vibrating cells in dielectric-dependent PBE0. All were quenched with the learned potential PET-MAD. The channel's edges are HSE06's, with spin–orbit coupling. The code is our DFT code, but for the channel's lattice and spin–orbit shift and the permittivity, which are VASP's. The interfaces are abrupt, with no interlayer. A stack has a gap if r²SCAN gives it over 0.3 eV at its one k-point. The others are averaged in, and the barriers are unsound if they are the majority. VASP is version 6.6.1, in our patched build r9 for the channel, and our patched build r10 for the permittivity. Stacks and cells of the glass are tested by their structures, with limits of our own, and those that fail are left out of the means. A stack fails if no chain of bonds leads through its insulator, if it holds a molecule of N₂, or if it partly crystallised. A cell of the glass fails for either of the last two reasons, and also counts as partly crystallised if neighbouring cations' bond-order vectors q₆ overlap by over 0.5 on average. One with a bond between two anions is also run in r²SCAN on 2×2×2 k-points, and fails unless it has a gap of at least 0.5 eV there. Any that fail several tests are counted under only one. The method's own check against measurements was made without these tests. In 1 of the 6 cells of the glass that count, the relaxation stopped with a force of over 0.1 eV/Å left. The largest is 0.24 eV/Å. PET-MAD gives forces in two ways, as the gradient of its energy and by a quicker direct prediction, which needn't agree with it. The glass alone was quenched with the gradient. The stacks, and the glasses in the method's own check against measurements, were quenched with the direct forces. On average, the middles of the stacks' films are 86% as dense as the glass. The optical permittivity is from r²SCAN in VASP.", "check_against_measurements": {"summary": "Barriers for holes were compared with 18 photoemission values from three groups, mostly of simple oxides on GaN. A change of insulator within one group's values was 0.63 eV off, against 1.03 eV for predicting no change, but among the metal oxides alone it was hardly better than predicting no change. Barriers for electrons failed the same check (1.6 eV off, no better than no change), and oxynitrides, the interface's own dipole and the other properties are unchecked.", "properties": {"barrier for holes": {"bar": "missed, with an error in a change of 0.63 eV, where 0.5 was allowed and predicting no change gives 1.03", "least_change_taken_as_resolved": "0.65 eV"}}, "failed": {"barrier for electrons": "an error in a change of 1.63 eV, against a bar of 0.50 and 1.60 for predicting no change"}}, "known_limit": "Against 12 measured cases on GaN and SiC, ten of this method's conduction edges were within about 0.8 eV, as often high as low. MgO's was about 3 eV too low, and that of an oxide of Al and Ti 1.5 eV too high. So a change in the barrier for electrons between insulators was no better than predicting none.", "caveats": ["By our own rule, a cell is partly crystallised if its cations' strongest Bragg peak is over half a perfect crystal's. Glassy ones have 0.15 to 0.4 of it, and some lie between.", "The hybrid's gaps of these glasses can miss those of real films by about 2 eV either way. Silica's is 9.9 eV against a measured 8.9 (Afanas'ev and Stesmans, 2000), and MgO's barriers on GaN are 2.3 eV for holes and 0.1 for electrons, against a measured 1.2 and 2.8 (Supardan and colleagues, 2019)."], "percent_of_stacks_with_a_gap": 90.0, "channel_gap_ev": 3.154, "values": {"electron_barrier_ev": 1.583, "hole_barrier_ev": 0.018, "insulator_gap_ev": 4.755, "density_g_cm3": 4.24, "optical_permittivity": 3.188}, "standard_errors_of_sampling": {"electron_barrier_ev": 0.181, "hole_barrier_ev": 0.173, "insulator_gap_ev": 0.071, "density_g_cm3": 0.028, "optical_permittivity": 0.015}, "tests_of_the_structures": {"stacks": {"calculated": 10, "passed": 10}, "cells_of_the_glass": {"calculated": 6, "passed": 6}}, "definitions": "The barrier for holes is the channel's valence edge less the insulator's, and that for electrons is the insulator's conduction edge less the channel's. By our own rule, the glass's valence edge passes over one filled level for every 20 anions, which in oxides usually puts it 0.2 to 0.7 eV under the highest, and with nitrogen can put it further. Its conduction edge passes over up to as many empty levels that are spread over fewer than ten atoms.", "run_times": ["r²SCAN and HSE06 on the channel's crystal in our DFT code (4 atoms): 11 s on 16 vCPUs (Intel Xeon).", "melt and quench of the insulator on the channel with PET-MAD, 10 runs (284 atoms): 746 to 1,723 s each on 16 vCPUs (AMD EPYC, Intel Xeon).", "r²SCAN relaxation of the stack in our DFT code, 10 runs (374 atoms): 569 to 1,271 s each on 16 vCPUs (AMD EPYC, Intel Xeon).", "melt, quench and vibrations of the glass with PET-MAD, on its energy's gradient, 6 runs (103 atoms): 3,104 to 3,856 s each on 4 vCPUs (AMD EPYC).", "r²SCAN relaxation of the glass in our DFT code, 6 runs (103 atoms): 113 to 494 s each on 16 vCPUs (AMD EPYC).", "levels of the glass in our DFT code, once with HSE06 and twice with dielectric-dependent PBE0, 6 runs (103 atoms): 228 to 914 s each on 16 vCPUs (AMD EPYC, Intel Xeon)."]}